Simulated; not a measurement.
{"title": "A matched pair for the selective deposition of TiO₂: Ti(NMe₂)₄, with aniline as the inhibitor, on Ru(0001) and on Si₃N₄", "precursor": "Ti(NMe₂)₄ [tetrakis(dimethylamido)titanium]", "inhibitor": "aniline", "co-reactant": "H₂O [water]", "series": ["Selective deposition: each precursor, after aniline, on two surfaces. The first is bare Ru(0001), and the second is amorphous Si₃N₄ with 4.3 NH₂ and 4.3 NH per nm²", "Selective deposition: Ti(NMe₂)₄ [tetrakis(dimethylamido)titanium], after each inhibitor, on two surfaces. The first is bare Ru(0001), and the second is amorphous Si₃N₄ with 4.3 NH₂ and 4.3 NH per nm²"], "method": "Plane-wave PAW DFT, on periodic slabs. Learned potentials quenched any glass and proposed the poses and paths, and r²SCAN+rVV10 refined the lowest, so it gives the structures, bond lengths and charges. The other functionals' energies are single points on those structures, with hybrids only where the slab has a gap. A lower pose or path may exist, and only a few sorts of first reaction were searched. On a layer those were up to three sorts at what is left of the surface, and one attack on the inhibitor.", "known_errors": "Such calculations failed our test of whether they predict a measured selectivity. A kinetic rule, which we fixed beforehand, turned their energies into a call of growth on one surface, on the other, or with no selectivity. It was right for 22 of 50 published cases (44%), where always saying “no selectivity” is right for 25. Of the 25 selective cases it got 6 and had 3 backwards, and it called 9 of the other 25 selective. Where all the functionals agreed it was right for 19 of 38. On 24 further cases it got 11, as does that same guess. This tests the slabs, the energies and that rule together, and says nothing of any one energy's accuracy. The simpler comparisons of rates that are given here weren't tested themselves, and neither they nor the methods' agreement should be read as a forecast of whether or where a film grows. Each surface is one small, ideal patch, which is taken to stay as it is. A rate is that of the most reactive site that was found, however scarce, so a face with few such sites can seem as reactive as one with many. Steps, grain boundaries, dirt, later reactions, the precursor's decomposition in the gas and the growth of nuclei are left out, so a ratio of first steps' rates isn't a film's selectivity. This method's transition states missed our check against measurements: r²SCAN+rVV10 put 18 of 19, mostly of small molecules on silicon and metals, lower against the gas than experiments do, and was off by 0.38 eV on average (76% of their mean size, or 3.7 decades in a rate at 250 °C), and rev-vdW-DF2 by 0.30 eV (59%). A second check judged r²SCAN+rVV10's mean errors by pass marks that we fixed beforehand. Its measurements are mostly of small molecules, and its desorptions mostly of weakly bound ones, near 200 K. The 55 free-energy barriers to desorption from metals were 22% off, mostly too high, which passes, but is no better than guessing one value for all (rev-vdW-DF2 was 30% off, mostly too low, and misses). Without Au and Ag r²SCAN+rVV10's error is 32%, which would miss. The 31 on bare oxides and graphite were 18% off, which passes (rev-vdW-DF2 was 29% off, and misses). The 20 prefactors of desorption were 1.5 decades off, mostly too high, which only just passes, but is no better than guessing one value for all. The 16 free-energy barriers to a first reaction on metals were 26% off, mostly too low, which misses (rev-vdW-DF2 was 26% off, mostly too low, and misses). The 14 free-energy barriers to a layer's decomposition on metals were 51% off, mostly too high, which misses, and is no better than guessing one value for all (rev-vdW-DF2 was 50% off, and misses). The worst was four times too high, in a perfect layer that left its fragments no free site, and 3 more layers gave no value. The 10 chances that a precursor reacts at a collision were 4.2 decades off, too high in 8, which misses, and is no better than guessing one value for all (rev-vdW-DF2 was 4.0 decades off, too high in 8, and misses). About half of those references are our estimates from the dose that saturates a face, whereas the calculation is for its best site. The 12 chances that H₂ or CH₄ reacts at a collision with a metal were 1.6 decades off, too high in 12, which passes (rev-vdW-DF2 was 1.0 decades off, too high in 10, and passes). The 43 full layers' densities were 27% off, which misses. On metals the outcome was right for 42 of 43 molecules that react on heating, and 18 of 27 that leave whole, which misses. Another 5 of its slowest cases hadn't ended. No rate was checked for a precursor of Mo, Ru or Hf, on a native oxide, or for any precursor on a layer. The Si₃N₄ slab isn't in its lowest form. The values here count from the slab as it was prepared, unless they say otherwise.", "definitions": "Energies are electronic ones, in eV, with no zero-point term. A binding energy, a top and a reaction energy count from the surface and the molecule apart, and are negative where they lie lower. A reaction's top is its highest saddle, or what stands in for one, and its products may lie higher still. Its barrier is that top above the whole molecule's bound state, as it's given. No barrier was searched between that state and the gas or a path's start, so the desorption barrier is taken as the binding's size. A reaction's values are those of the site where its path was followed, and its product may lie lower at another. A table of the fastest reaction's rates takes each method's own fastest at each temperature. But on a layer each reaction's way in from the gas was followed too, and gives the top where it's the harder step. A layer's loss counts from the intact layer, with any co-reactant apart. It's that of one of the better-held molecules, so a weaker one may go sooner, and the last ones later. A method that has no value for it is given r²SCAN+rVV10's in the fates. Those and the uptakes are a freshly dosed layer's, before any co-reactant. A star marks what is bound to the surface, and ·H a molecule or ligand that has taken up a hydrogen.", "rates": {"about": "Rates are by transition-state theory, from each named method's energies on r²SCAN+rVV10's structures, with a value for each temperature. The spread is the range of the methods' logarithms. rev-vdW-DF2 and optB88-vdW are close kin, so their agreement shows little. Gases are ideal, with their translation, rigid rotation, symmetry number and spin. Calculated vibrations are r²SCAN+rVV10's harmonic ones, of the whole molecule and of the surface's light atoms that it engages. A small imaginary one counts as real, and any under 50 cm⁻¹ is raised to that. Estimated vibrations come from a rule of ours, which turns a gas's rigid motions into soft vibrations and is fitted to calculated ones, so their prefactors are only typical ones. On 919 calculated states, most of them outside that fit, it misses the free energy's thermal part by 12% on average (about 13-fold in a rate at 280 °C), and by far more with bulky ligands, so it's shifted to match a like calculated state where there is one. For a bulky precursor that is bonded or reacting on an insulator's layer, that shift instead comes from fits of ours to how tightly its structure is held, made on about 4,000 calculated states. With each face left out in turn, they miss those states' thermal part by 5% on average (about threefold in a rate at 250 °C). They're less sure in the most crowded states, and at a top that is no saddle. On a conductor's layer the same fits are used, and are less sure, since they were made on insulators. They're corrected there by half of their mean miss on the clean face, for that precursor or else for others. Every site is taken to cover 0.2 nm², to match the calculated one, to ignore its neighbours and to trap each molecule that strikes it while it's empty. Desorption follows from that by detailed balance. “At once” marks a constant over kT/h, about 10¹³ s⁻¹, where this theory fails and no spread is given. A reaction's rate is how fast an unreacted site is converted for good, if that were its only reaction. A product can fall back until its by-product leaves, or until a further step uses it up, which is assumed to take a second. Only the time that a site spends unreacted is counted, so a rate can exceed that step's. A layer's group that leaves as a molecule counts as lost only once it's in the gas. An H atom that splits off an arriving molecule on a metal is assumed not to return. The rate includes the wait for a molecule, so it can't exceed the collisions, and methods that all reach that limit may still differ on the barrier. Tunnelling, other conformers and a weakly bound molecule's free gliding are left out, so the spread isn't the whole error. These are single steps on an ideal face, and not rates of growth.", "celsius": [150, 250, 350], "pressures_Pa": {"precursor": 10, "inhibitor": 100, "co-reactant": 100}}, "surfaces": {"Ru(0001)": {"is": "bare Ru(0001)", "work_function_eV": {"r²SCAN+rVV10": 5.15}}, "Si₃N₄": {"is": "amorphous Si₃N₄ with 4.3 NH₂ and 4.3 NH per nm²", "note": "This is one patch of 1.2 nm² of one glass, whose sites differ from each other and from other patches'. Its top has tetrahedra that share an edge, which may be unusually reactive.", "slab's_band_edges_from_the_vacuum_eV": {"r²SCAN+rVV10": {"highest_filled": -4.53, "lowest_empty": -0.76}, "HSE06-D3(BJ)": {"highest_filled": -5.15, "lowest_empty": -0.75}}}}, "precursor_on_the_clean_surfaces": {"Ru(0001)": {"cell": "1.01 nm², 64 atoms before the gas, 3×3 k-points and 510 eV", "doubts": ["Some of these results are doubtful; see the notes after them."], "whole_molecule": {"held_by": "3 bonds between its Ti and the face's Ru and 3 bonds between its N and the face's Ru", "shortest_distances_Å": {"its Ti to the face's Ru": 2.76, "its N to the face's Ru": 2.16}, "its_most_stretched_bond": "Ti–N, by 8%", "bader_charge_of_the_bound_molecule_e": -0.11, "binding_energy_eV": {"r²SCAN+rVV10": -3.74, "rev-vdW-DF2": -3.02, "optB88-vdW": -2.98, "spread": "0.76 eV (20%)"}, "vibrations": "calculated", "desorption": {"log10_prefactor_per_second_at_250_C": 23.8, "log10_rate_constant_per_second": {"r²SCAN+rVV10": [-20.6, -12.1, -6.3], "rev-vdW-DF2": [-12.0, -5.1, -0.5], "optB88-vdW": [-11.5, -4.8, -0.2], "spread": [9.1, 7.3, 6.1]}}}, "fastest_reaction_by_r²SCAN+rVV10_at_250_C": {"equation": "Ti(NMe₂)₄ → C₈H₂₃N₄Ti* + H*, by C–H scission", "doubts": ["Some of these results are doubtful; see the notes after them."], "sort": "scission of one of its C–H bonds", "lengths_at_its_top_Å": {"C–H, parting": 1.52}, "bader_charge_of_the_gas's_atoms_at_its_end_e": -0.6, "barrier_eV": {"r²SCAN+rVV10": 0.39, "rev-vdW-DF2": 0.37, "optB88-vdW": 0.45, "spread": "0.08 eV (21%)"}, "top_eV": {"r²SCAN+rVV10": -3.35, "rev-vdW-DF2": -2.65, "optB88-vdW": -2.53, "spread": "0.82 eV (24%)"}, "reaction_energy_eV": {"r²SCAN+rVV10": -4.35, "rev-vdW-DF2": -3.58, "optB88-vdW": -3.42, "spread": "0.93 eV (21%)"}, "vibrations": "calculated", "log10_prefactor_per_second_at_250_C": 13.1, "notes_on_the_results": {"doubts": ["On its path the molecule comes near its periodic image, so the values include that contact."]}}, "log10_rate_of_the_fastest_reaction_per_site_per_second": {"r²SCAN+rVV10": [4.2, 4.2, 4.1], "rev-vdW-DF2": [4.2, 4.2, 4.1], "optB88-vdW": [4.2, 4.2, 4.1], "spread": [0.0, 0.0, 0.0]}, "other_reactions": [{"equation": "Ti(NMe₂)₄ → Ti(NMe₂)₃* + NMe₂*", "no_result": "DFT followed it, but its top, its product or its rate was unsound, so its values are left out. As calculated it wasn't clearly faster than those that are given, though it might be."}], "notes_on_the_results": {"doubts": ["The bound molecule comes within 3.0 Å of its periodic image, so its energy includes that contact."]}}, "Si₃N₄": {"cell": "1.16 nm², 105 atoms before the gas, 1×1 k-points and 510 eV", "whole_molecule": {"held_by": "1 hydrogen bond between its N and the face's H", "shortest_distances_Å": {"its N to the face's H": 2.11}, "bader_charge_of_the_bound_molecule_e": 0.01, "binding_energy_eV": {"r²SCAN+rVV10": -0.92, "rev-vdW-DF2": -0.82, "optB88-vdW": -1.13, "HSE06-D3(BJ)": -1.04, "ωB97M-V": -1.0, "spread": "0.31 eV (34%)"}, "vibrations": "calculated", "desorption": {"log10_prefactor_per_second_at_250_C": 18.4, "log10_rate_constant_per_second": {"r²SCAN+rVV10": [8.6, 10.5, 11.8], "rev-vdW-DF2": [9.8, 11.5, 12.6], "optB88-vdW": [6.1, 8.5, 10.1], "HSE06-D3(BJ)": [7.2, 9.3, 10.8], "ωB97M-V": [7.7, 9.7, 11.1], "spread": [3.7, 3.0, 2.5]}}}, "fastest_reaction_by_r²SCAN+rVV10_at_250_C": {"equation": "N–H* + Ti(NMe₂)₄ → N–Ti(NMe₂)₃* + HNMe₂", "sort": "exchange of its NMe₂ with the face's N–H", "lengths_at_its_top_Å": {"N–H, parting": 1.28, "H–N, forming": 1.3, "Ti–N, forming": 2.3}, "barrier_eV": {"r²SCAN+rVV10": 0.51, "rev-vdW-DF2": 0.55, "optB88-vdW": 0.54, "HSE06-D3(BJ)": 0.56, "ωB97M-V": 0.66, "spread": "0.15 eV (29%)"}, "top_eV": {"r²SCAN+rVV10": -0.4, "rev-vdW-DF2": -0.27, "optB88-vdW": -0.59, "HSE06-D3(BJ)": -0.48, "ωB97M-V": -0.34, "spread": "0.32 eV (80%)"}, "reaction_energy_with_the_by_product_in_the_gas_eV": {"r²SCAN+rVV10": -0.63, "rev-vdW-DF2": -0.52, "optB88-vdW": -0.76, "HSE06-D3(BJ)": -0.83, "ωB97M-V": -0.77, "spread": "0.31 eV (49%)"}, "the_same_with_the_product_settled_to_a_lower_form_which_the_rates_do_not_use_eV": {"r²SCAN+rVV10": -0.74, "rev-vdW-DF2": -0.64, "optB88-vdW": -0.87, "HSE06-D3(BJ)": -0.95, "ωB97M-V": -0.87, "spread": "0.31 eV (42%)"}, "desorption_barrier_of_the_by_product_eV": {"r²SCAN+rVV10": 0.23, "rev-vdW-DF2": 0.15, "optB88-vdW": 0.28, "HSE06-D3(BJ)": 0.11, "ωB97M-V": 0.18, "spread": "0.17 eV (74%)"}, "vibrations": "calculated", "log10_prefactor_per_second_at_250_C": 10.4}, "log10_rate_of_the_fastest_reaction_per_site_per_second": {"r²SCAN+rVV10": [0.9, 0.0, -0.7], "rev-vdW-DF2": [-0.7, -1.3, -1.7], "optB88-vdW": [3.1, 1.8, 0.9], "HSE06-D3(BJ)": [1.8, 0.7, -0.1], "ωB97M-V": [0.2, -0.7, -1.2], "spread": [3.8, 3.1, 2.6]}}}, "inhibitor_on_the_clean_surfaces": {"Ru(0001)": {"cell": "1.01 nm², 64 atoms before the gas, 3×3 k-points and 510 eV", "whole_molecule": {"held_by": "3 bonds between its C and the face's Ru and 1 bond between its N and the face's Ru", "shortest_distances_Å": {"its C to the face's Ru": 2.15, "its N to the face's Ru": 2.21}, "its_most_stretched_bond": "C–C, by 4%", "bader_charge_of_the_bound_molecule_e": -0.29, "binding_energy_eV": {"r²SCAN+rVV10": -3.48, "rev-vdW-DF2": -3.03, "optB88-vdW": -2.75, "spread": "0.73 eV (21%)"}, "vibrations": "calculated", "desorption": {"log10_prefactor_per_second_at_250_C": 19.0, "log10_rate_constant_per_second": {"r²SCAN+rVV10": [-22.2, -14.3, -8.9], "rev-vdW-DF2": [-16.8, -10.0, -5.3], "optB88-vdW": [-13.5, -7.2, -3.0], "spread": [8.7, 7.1, 5.9]}}}, "fastest_reaction_by_r²SCAN+rVV10_at_250_C": {"equation": "aniline → NHPh* + H*, by N–H scission", "doubts": ["Some of these results are doubtful; see the notes after them."], "sort": "scission of its N–H bond", "lengths_at_its_top_Å": {"N–H, parting": 1.45}, "bader_charge_of_the_gas's_atoms_at_its_end_e": -1.01, "barrier_eV": {"r²SCAN+rVV10": 0.95, "rev-vdW-DF2": 0.91, "optB88-vdW": 0.94, "spread": "0.04 eV (4%)"}, "top_eV": {"r²SCAN+rVV10": -2.53, "rev-vdW-DF2": -2.12, "optB88-vdW": -1.8, "spread": "0.73 eV (29%)"}, "vibrations": "calculated and estimated", "log10_prefactor_per_second_at_250_C": 13.3, "notes_on_the_results": {"doubts": ["By r²SCAN+rVV10 at 250 °C its H could return within a second, so its rate holds only if that H is carried off.", "Its reaction energy is that of a lower form of the product, to which no way was calculated."]}}, "log10_rate_of_the_fastest_reaction_per_site_per_second": {"r²SCAN+rVV10": [4.1, 5.3, 5.3], "rev-vdW-DF2": [4.6, 5.3, 5.3], "optB88-vdW": [4.2, 5.3, 5.3], "spread": [0.5, 0.0, 0.0]}, "other_reactions": [{"equation": "aniline → C₆H₆N* + H*, by C–H scission"}]}, "Si₃N₄": {"cell": "1.16 nm², 105 atoms before the gas, 1×1 k-points and 510 eV", "whole_molecule": {"held_by": "1 hydrogen bond between its H and the face's N", "shortest_distances_Å": {"its H to the face's N": 2.11}, "bader_charge_of_the_bound_molecule_e": -0.02, "binding_energy_eV": {"r²SCAN+rVV10": -0.89, "rev-vdW-DF2": -0.82, "optB88-vdW": -0.97, "HSE06-D3(BJ)": -0.98, "ωB97M-V": -0.91, "spread": "0.16 eV (18%)"}, "vibrations": "calculated", "desorption": {"log10_prefactor_per_second_at_250_C": 17.1, "log10_rate_constant_per_second": {"r²SCAN+rVV10": [7.8, 9.6, 10.8], "rev-vdW-DF2": [8.7, 10.3, 11.4], "optB88-vdW": [6.8, 8.8, 10.1], "HSE06-D3(BJ)": [6.8, 8.8, 10.1], "ωB97M-V": [7.6, 9.4, 10.7], "spread": [1.9, 1.5, 1.3]}}}, "fastest_reaction_by_r²SCAN+rVV10_at_250_C": {"equation": "aniline → NHPh* + H*, by N–H scission, opening one of the face's Si–N bonds", "sort": "scission of its N–H bond", "lengths_at_its_top_Å": {"N–H, parting": 1.36, "N–Si, parting": 1.89, "H–N, forming": 1.26, "N–Si, forming": 2.05}, "bader_charge_of_the_gas's_atoms_at_its_end_e": -0.46, "barrier_eV": {"r²SCAN+rVV10": 1.58, "rev-vdW-DF2": 1.53, "optB88-vdW": 1.59, "HSE06-D3(BJ)": 1.59, "ωB97M-V": 1.71, "spread": "0.18 eV (11%)"}, "top_eV": {"r²SCAN+rVV10": 0.69, "rev-vdW-DF2": 0.71, "optB88-vdW": 0.62, "HSE06-D3(BJ)": 0.61, "ωB97M-V": 0.8, "spread": "0.19 eV (28%)"}, "vibrations": "calculated", "log10_prefactor_per_second_at_250_C": 11.9}, "log10_rate_of_the_fastest_reaction_per_site_per_second": {"r²SCAN+rVV10": [-8.0, -6.9, -7.6], "rev-vdW-DF2": [-8.3, -7.6, -8.0], "optB88-vdW": [-7.1, -6.1, -6.9], "HSE06-D3(BJ)": [-7.1, -6.0, -6.8], "ωB97M-V": [-9.3, -7.6, -7.5], "spread": [2.2, 1.6, 1.2]}, "other_reactions": [{"equation": "NH₂* + aniline → NHPh* + NH₃", "r²SCAN+rVV10": {"reaction_energy_with_the_by_product_in_the_gas_eV": -0.27}}]}}, "inhibitor_layers": {"Ru(0001)": {"form": "a layer of C₆H₆N from aniline, held by N–Ru and C–Ru bonds (aniline → C₆H₆N* + ½ H₂)", "molecules_in_the_cell": 3, "molecules_per_nm2": 1.9, "height_Å": 2.6, "bonds_to_the_face": {"N–Ru": {"for_each_molecule": 1.0, "mean_Å": 2.14}, "C–Ru": {"for_each_molecule": 4.7, "mean_Å": 2.28}}, "share_of_the_face_hidden_from_above": 0.74, "widest_opening_from_above_Å": 3.6, "widest_opening_with_one_missing_Å": 6.8, "energy_of_adding_the_first_eV": {"r²SCAN+rVV10": -2.85, "rev-vdW-DF2": -2.47, "optB88-vdW": -2.26, "spread": "0.59 eV (21%)"}, "loss_by_H₂O": {"equation": "C₆H₆N* + H₂O → aniline + OH*", "doubts": ["Some of these results are doubtful; see the notes after them."], "top_eV": {"rev-vdW-DF2": -0.77, "optB88-vdW": -0.76}, "note": "In r²SCAN+rVV10 its top is crossed far faster than this, and the rate is set by the escape of what leaves.", "reaction_energy_with_the_by_product_adsorbed_eV": {"rev-vdW-DF2": -0.86, "optB88-vdW": -0.87}, "reaction_energy_with_the_by_product_in_the_gas_eV": {"r²SCAN+rVV10": 2.12, "rev-vdW-DF2": 1.84, "optB88-vdW": 1.59, "spread": "0.53 eV (25%)"}, "the_same_with_the_product_settled_to_a_lower_form_which_the_rates_do_not_use_eV": {"r²SCAN+rVV10": 1.93, "rev-vdW-DF2": 1.71, "optB88-vdW": 1.5, "spread": "0.43 eV (22%)"}, "vibrations": "calculated", "notes_on_the_results": {"doubts": ["The layer is crowded, in that its weakest molecule gains 0.5 eV less than a lone one in r²SCAN+rVV10. Any one molecule's loss can relieve that, so a fast loss may only thin the layer."]}}}, "Si₃N₄": {"no_layer": "No layer was built, since by r²SCAN+rVV10 the whole molecule leaves within a second even at 100 °C, and no reaction that was found would leave a lasting product within an hour at 1 kPa and up to 400 °C."}}, "precursor_on_a_full_layer": {"Ru(0001)": {"cell": "1.57 nm², with 139 atoms in the slab and its layer, 2×2 k-points and a cutoff of 510 eV", "whole_molecule": {"held_by": "no bond or hydrogen bond, going by distances", "shortest_distances_Å": {"its H to the face's Ru": 2.68}, "height_of_its_Ti_above_the_undisturbed_layer's_highest_heavy_atom_Å": 3.2, "bader_charge_of_the_bound_molecule_e": -0.02, "binding_energy_eV": {"r²SCAN+rVV10": -0.98, "rev-vdW-DF2": -0.81, "optB88-vdW": -1.1, "spread": "0.29 eV (30%)"}, "vibrations": "estimated", "desorption": {"log10_prefactor_per_second_at_250_C": 18.8, "log10_rate_constant_per_second": {"r²SCAN+rVV10": [8.4, 10.4, 11.8], "rev-vdW-DF2": [10.5, 12.1, "at once"], "optB88-vdW": [7.1, 9.3, 10.8], "spread": [3.4, 2.8, null]}}}, "fastest_reaction_by_r²SCAN+rVV10_at_250_C": {"equation": "Ti(NMe₂)₄ → C₈H₂₃N₄Ti* + H*, by C–H scission", "doubts": ["Some of these results are doubtful; see the notes after them."], "sort": "scission of one of its C–H bonds", "lengths_at_its_top_Å": {"C–H, parting": 1.59}, "barrier_eV": {"r²SCAN+rVV10": 0.66, "rev-vdW-DF2": 0.72, "optB88-vdW": 0.83, "spread": "0.17 eV (26%)"}, "top_eV": {"r²SCAN+rVV10": -0.33, "rev-vdW-DF2": -0.1, "optB88-vdW": -0.27, "spread": "0.23 eV (70%)"}, "reaction_energy_eV": {"r²SCAN+rVV10": -1.16, "rev-vdW-DF2": -0.81, "optB88-vdW": -0.96, "spread": "0.35 eV (30%)"}, "vibrations": "estimated", "log10_prefactor_per_second_at_250_C": 12.1, "notes_on_the_results": {"doubts": ["By r²SCAN+rVV10 at 250 °C its H could return within a second, so its rate holds only if that H is carried off."]}}, "log10_rate_of_the_fastest_reaction_per_site_per_second": {"r²SCAN+rVV10": [2.3, 1.3, 0.7], "rev-vdW-DF2": [-0.1, -0.7, -1.1], "optB88-vdW": [2.6, 1.5, 0.8], "spread": [2.7, 2.2, 1.9]}, "other_reactions": [{"equation": "[C₆H₅N]H* + Ti(NMe₂)₄ → [C₆H₅N]Ti(NMe₂)₃* + HNMe₂, where the inhibitor's group is in square brackets", "r²SCAN+rVV10": {"top_eV": -0.31, "reaction_energy_with_the_by_product_in_the_gas_eV": -0.79}}]}}, "precursor_on_a_layer_with_one_molecule_missing": {"Ru(0001)": {"cell": "1.57 nm², with 126 atoms in the slab and its layer, 2×2 k-points and a cutoff of 510 eV", "not_searched": ["No further reaction was searched, since in the learned potential the precursor reacts freely with the face itself."], "whole_molecule": {"held_by": "bonding of its Ti to the face's Ru and bonding of its N to the face's Ru", "shortest_distances_Å": {"its N to the face's Ru": 2.18, "its Ti to the face's Ru": 2.76}, "height_of_its_Ti_above_the_undisturbed_layer's_highest_heavy_atom_Å": 0.3, "bader_charge_of_the_bound_molecule_e": -0.08, "binding_energy_eV": {"r²SCAN+rVV10": -2.81, "rev-vdW-DF2": -2.1, "optB88-vdW": -2.14, "spread": "0.71 eV (25%)"}, "vibrations": "estimated", "desorption": {"log10_prefactor_per_second_at_250_C": 24.7, "log10_rate_constant_per_second": {"r²SCAN+rVV10": [-8.1, -1.8, 2.4], "rev-vdW-DF2": [0.4, 5.0, 8.2], "optB88-vdW": [-0.1, 4.7, 7.9], "spread": [8.5, 6.8, 5.8]}}}, "fastest_reaction_by_r²SCAN+rVV10_at_250_C": {"equation": "Ti(NMe₂)₄ → C₈H₂₃N₄Ti* + H*, by C–H scission", "sort": "scission of one of its C–H bonds", "lengths_at_its_top_Å": {"C–H, parting": 1.48}, "barrier_eV": {"r²SCAN+rVV10": 0.45, "rev-vdW-DF2": 0.43, "optB88-vdW": 0.52, "spread": "0.09 eV (20%)"}, "top_eV": {"r²SCAN+rVV10": -2.36, "rev-vdW-DF2": -1.67, "optB88-vdW": -1.62, "spread": "0.74 eV (31%)"}, "reaction_energy_eV": {"r²SCAN+rVV10": -3.4, "rev-vdW-DF2": -2.65, "optB88-vdW": -2.56, "spread": "0.84 eV (25%)"}, "vibrations": "estimated", "log10_prefactor_per_second_at_250_C": 13.3}, "log10_rate_of_the_fastest_reaction_per_site_per_second": {"r²SCAN+rVV10": [4.2, 4.2, 4.1], "rev-vdW-DF2": [4.2, 4.2, 4.1], "optB88-vdW": [4.2, 4.2, 4.1], "spread": [0.0, 0.0, 0.0]}}}, "comparison": {"about": "These are calculated steps on ideal slabs, and no forecast of whether or where a film grows, even where the methods agree. A rule that we built on such steps called 22 of 50 published cases of selective deposition rightly (44%), where always saying “no selectivity” gets 25. What follows comes from the same states as the rates above. The precursor's uptake is how often an empty site gains it for at least a second. Where the bound molecule stays that long, every collision is assumed to count, less any that a calculated saddle before that state turns back. Otherwise it's the collisions times the chance of its likeliest reaction that leaves its central atom there. It has a range where a product can fall back or carry that atom off, or where the whole molecule, if it ignored its neighbours, would fill most sites but leaves within a second, as the further step that uses that state up takes a second or no time. Where r²SCAN+rVV10 has a by-product leave within that second, its calculated exit is the further step, and gives no range. By our own criterion the inhibitor stays where a lone molecule takes the layer's form within 100 s at 100 Pa, and then can't return to the gas within a second. A form that loses an H to a metal, or an acidic one to a bare metallic nitride's N or a metal's adsorbed O (whose hop to the metal is assumed), stays instead unless it's over 0.2 eV uphill in free energy, with that H adsorbed or gone as H₂ at 0.1 Pa, and always where we lack the H's energy. The layer is then taken to be complete, unless heat removes one of its molecules, or takes one over the top of a scission on a metal (other than a β hydrogen's), within a second, which may only thin it, and the precursor then has no rate. Nor has it where a form that wouldn't last crosses such a top, or loses one of two fragments other than H, sooner than it returns to the gas. Otherwise, where no form stays the surface is taken to be clean, though a few molecules may still break there, and where only another form does, whose layer wasn't calculated, the precursor has no rate. A layer is full by our own cut-off on what a further molecule gains, and a missing molecule's site is as it was before the inhibitor came. Further bonds, cross-links and reactions of a molecule's leftover ligands are left out, and only a few sorts of loss were searched. A form that has given off a by-product is assumed not to return, though on a hydroxylated oxide it might, by taking a neighbouring OH's proton.", "the_inhibitor's_fate": {"Ru(0001)": {"note": "These leave out its decomposition, which has no calculated rate.", "r²SCAN+rVV10": ["stays unless it decomposes", "stays unless it decomposes", "stays unless it decomposes"], "rev-vdW-DF2": ["stays unless it decomposes", "stays unless it decomposes", "stays unless it decomposes"], "optB88-vdW": ["stays unless it decomposes", "stays unless it decomposes", "stays unless it decomposes"]}, "Si₃N₄": {"r²SCAN+rVV10": ["reacts too slowly to stay", "reacts too slowly to stay", "reacts too slowly to stay"], "rev-vdW-DF2": ["reacts too slowly to stay", "reacts too slowly to stay", "reacts too slowly to stay"], "optB88-vdW": ["reacts too slowly to stay", "reacts too slowly to stay", "reacts too slowly to stay"], "HSE06-D3(BJ)": ["reacts too slowly to stay", "reacts too slowly to stay", "reacts too slowly to stay"], "ωB97M-V": ["reacts too slowly to stay", "reacts too slowly to stay", "reacts too slowly to stay"]}}, "log10_of_the_precursor's_uptake_on_Ru(0001)_over_that_on_Si₃N₄": {"without the inhibitor": {"r²SCAN+rVV10": [3.3, 4.2, 4.8], "rev-vdW-DF2": [4.9, 5.5, 5.9], "optB88-vdW": [1.1, 2.4, 3.3], "spread": [3.8, 3.1, 2.6]}}, "at_250_C": {"the inhibitor": "By r²SCAN+rVV10, on Ru(0001) the inhibitor stays unless it decomposes, and on Si₃N₄ it reacts too slowly to stay. On Ru(0001) one more molecule would still lower the free energy, by about 0.2 eV, so a real layer may be denser, and may block better. On Ru(0001) no rate is given for the layer's loss by heat.", "without the inhibitor": "By r²SCAN+rVV10, on Ru(0001) the precursor binds by 3.7 eV and stays, and is assumed to be taken up at every collision, which is an upper limit, as any barrier on its way in is left out. On Si₃N₄ the precursor is taken up by reacting (N–H* + Ti(NMe₂)₄ → N–Ti(NMe₂)₃* + HNMe₂), at about 10^0 s⁻¹. Its calculated uptake is at least tenfold faster on Ru(0001) by all 3 methods. It's over 1 s⁻¹ on both by optB88-vdW."}}, "run_times": {"about": "Measured hours of all the calculations that this pair draws on, most of which other records share. A card is a GPU.", "programs": ["dft", "dft", "PET-MAD-S 1.6.0", "simple-dftd3 1.7"], "r²SCAN+rVV10": {"core_hours": 1384.95}, "rev-vdW-DF2": {"core_hours": 178.96}, "optB88-vdW": {"core_hours": 192.22}, "HSE06-D3(BJ)": {"core_hours": 9.03, "card_hours": 0.05}, "ωB97M-V": {"core_hours": 17.32, "card_hours": 0.09}, "searches, and other runs": {"core_hours": 389.51, "card_hours": 0.2}}}